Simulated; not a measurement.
{"formula": "Ca4Mn3SbO12", "space_group": "P-1", "property": "Bader charges", "method": {"name": "r²SCAN+U (U = 1.7 eV on Mn), with Bader's analysis of the density", "program": "our DFT code", "known_error": "In our tests on over 100 crystals, our DFT code's and VASP's mean charges of an element differed by 0.01 e in the median, and by about 0.3 e at most, in perchlorates, where our DFT code's match a calculation with all the electrons."}, "notes": ["Sites are numbered by element in the order of the structure's list, and are given only where an element's atoms differ by 0.05 e or more.", "A Bader charge is not an oxidation state: in a salt it's usually smaller, and in an alloy it also counts how the atoms share the space.", "Our own script averages the atoms' charges, and gives any maximum of the density on a bond between two like atoms of a non-metal or metalloid to those atoms.", "Electrons between the atoms, as in an electride, count as an atom's unless the density has a maximum there.", "The values leave out spin–orbit coupling.", "The remaining notes are on the crystal's structure and ground state.", "r²SCAN+U can choose the wrong magnetic order, or give one to a crystal that really has none."], "caution": "The crystal's structure or ground state is in some doubt; see the notes after the results.", "structure": {"cell": {"a": 5.336, "b": 5.403, "c": 7.62, "alpha": 90.07, "beta": 90.09, "gamma": 89.98}, "sites": [["Ca", "2i", 0.01, 0.5465, 0.7664], ["Ca", "2i", 0.4936, 0.0375, 0.7674], ["Mn", "1a", 0, 0, 0], ["Mn", "1b", 0, 0, 0.5], ["Mn", "1e", 0.5, 0.5, 0], ["Sb", "1h", 0.5, 0.5, 0.5], ["O", "2i", 0.0746, 0.0186, 0.2524], ["O", "2i", 0.1988, 0.2949, 0.5439], ["O", "2i", 0.216, 0.286, 0.964], ["O", "2i", 0.287, 0.7836, 0.9639], ["O", "2i", 0.2958, 0.7991, 0.5446], ["O", "2i", 0.4209, 0.5191, 0.2482]], "relaxed_in": "r²SCAN+U (U = 1.7 eV on Mn)", "starting_structure": "a calculated one from the Materials Project"}, "values": {"mean_charges_e": {"Ca": 1.6, "Mn": 1.96, "Sb": 3.07, "O": -1.28}, "charges_of_unlike_sites_e": {"Mn1": 1.91, "Mn2": 2.0, "Mn3": 1.96, "O1": -1.24, "O2": -1.3, "O3": -1.26, "O4": -1.26, "O5": -1.3, "O6": -1.32}, "mean_basin_volumes_Å3": {"Ca": 11.1, "Mn": 6.9, "Sb": 8.6, "O": 12.2}}, "ground_state": {"method": "r²SCAN+U", "program": "our DFT code", "energy_above_hull_meV_per_atom": 18, "magnetic_order": "ferromagnetic"}, "notes_on_the_results": {"notes": ["The remaining notes are on the crystal's structure and ground state.", "The ground state's Fermi level lies about 0.7 eV above a gap of about 0.7 eV, with 1 electron between them for every 20 atoms.", "The crystal comes out as a metal with its U, which suits insulators: a U favours moments, and an order of charges or orbitals that would open a gap can be missed."]}, "run_times": {"this_property": ["Our DFT code, r²SCAN+U single point with Bader charges (20 atoms, 392 k-points, spin-polarised): 3.2 min on 16 vCPUs (Intel Xeon)."]}}